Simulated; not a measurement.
{"formula": "Sr5(AsO4)3F", "space_group": "P6_3/m", "property": "Seebeck coefficient against doping and temperature", "of": {"carriers": "electrons"}, "method": {"name": "Boltzmann equation at a constant relaxation time, on r²SCAN's bands with spin–orbit coupling", "program": "The DFT code and BoltzTraP2 26.3.1", "known_error": "In our only tests with gaps over 1 eV in r²SCAN, on three oxides and TiCoSb, whose gaps reach 2.2 eV, it fell short of all 14 measured coefficients, typically by a third. Our checks add no k-points between the lines that a note describes, so a value can occasionally be off by several times what they show, above all where many bands cross near an edge, as in a supercell."}, "notes": ["Each mass is that of one parabolic band with as many electrons and the same conductivity or Seebeck coefficient.", "The values without an axis are for grains of all orientations side by side.", "While one sign of carrier conducts, the coefficient depends on how the relaxation time changes with energy, and not on its length. The second set of values has scattering in proportion to the density of states, which in doped crystals missed measurements by more, nearly always falling short, and sometimes had the wrong sign.", "The highest power factor is sought among the dopings of 10¹⁷ to 10²¹ per cm³ that give the coefficient the carriers' own sign, and leave the Fermi level within 0.5 eV of the gap.", "Doping only moves the Fermi level in the static crystal's bands, which is crude at 10²¹ per cm³. Phonon drag and polarons are left out, and whether the crystal can be so doped or so heated isn't calculated.", "The remaining notes are on the crystal's structure and ground state.", "The gap in r²SCAN is typically 20 to 30% too narrow, by our tests."], "caution": "Some of these results are doubtful; see the notes after them.", "structure": {"cell": {"a": 10, "c": 7.423}, "sites": [["Sr", "4f", "1/3", "2/3", 0.0008], ["Sr", "6h", 0.0104, 0.25, 0.25], ["As", "6h", 0.3997, 0.3684, 0.25], ["O", "6h", 0.1624, 0.6776, 0.25], ["O", "6h", 0.5299, 0.1251, 0.25], ["O", "12i", 0.0914, 0.3433, 0.5675], ["F", "2a", 0, 0, 0.25]], "relaxed_in": "r²SCAN", "starting_structure": "a measured one from the Crystallography Open Database"}, "values": {"net_doping_per_cm3": [1e+18, 1e+19, 1e+20, 1e+21], "seebeck_coefficient_microvolt_per_K": {"300 K": [-395, -205, -64, null], "600 K": [-486, -290, -118, null], "900 K": [-539, -342, -160, null]}, "seebeck_coefficient_with_scattering_by_density_of_states_microvolt_per_K": {"300 K": [-350, -164, -40, null], "600 K": [-437, -244, -81, null], "900 K": [-488, -292, -115, null]}, "seebeck_coefficient_by_axis_microvolt_per_K": {"a": {"300 K": [-395, -205, -64, null], "600 K": [-486, -290, -118, null], "900 K": [-539, -342, -160, null]}, "c": {"300 K": [-395, -205, -64, null], "600 K": [-485, -290, -118, null], "900 K": [-539, -342, -160, null]}}, "conductivity_over_relaxation_time_1e18_per_ohm_m_s": {"300 K": [0.059, 0.59, 5.6, null], "600 K": [0.057, 0.57, 5.5, null], "900 K": [0.055, 0.55, 5.3, null]}, "conductivity_over_relaxation_time_by_axis_1e18_per_ohm_m_s": {"a": {"300 K": [0.061, 0.6, 5.7, null], "600 K": [0.059, 0.58, 5.6, null], "900 K": [0.057, 0.56, 5.4, null]}, "c": {"300 K": [0.056, 0.56, 5.3, null], "600 K": [0.054, 0.54, 5.2, null], "900 K": [0.052, 0.52, 5.0, null]}}, "fermi_level_above_the_conduction_band_bottom_eV": {"300 K": [-0.05, 0.02, 0.16, null], "600 K": [-0.16, -0.04, 0.15, null], "900 K": [-0.29, -0.11, 0.12, null]}, "conductivity_mass_in_electron_masses": {"300 K": [0.48, 0.48, 0.5, null], "600 K": [0.49, 0.49, 0.52, null], "900 K": [0.51, 0.51, 0.53, null]}, "seebeck_mass_in_electron_masses": {"300 K": [0.46, 0.47, 0.47, null], "600 K": [0.47, 0.47, 0.48, null], "900 K": [0.47, 0.48, 0.48, null]}, "highest_power_factor_over_relaxation_time_1e10_W_per_m_K2_s": {"300 K": 2.8, "600 K": 7.7, "900 K": 14}, "doping_at_that_power_factor_per_cm3": {"300 K": 3e+19, "600 K": 8e+19, "900 K": 1e+20}, "seebeck_coefficient_at_that_power_factor_microvolt_per_K": {"300 K": -134, "600 K": -135, "900 K": -139}, "gap_of_these_bands_eV": 4.95}, "ground_state": {"method": "r²SCAN", "program": "dft", "energy_above_hull_meV_per_atom": 0, "magnetic_order": "none"}, "notes_on_the_results": {"notes": ["The bands have a gap of 4.95 eV, against a gap of 4.95 eV without spin–orbit coupling.", "Within 0.3 eV of their bottom, the conduction bands have minima at Γ (one valley).", "The sums count the calculated bands' states within 1.2 eV of the band edges, with BoltzTraP2's limit on the Fermi function's argument (fd._FD_XMAX) set to 60. For the second set, our script finds the mean squared velocity at each energy in bins of 0.005 meV, on up to eight randomly shifted k-meshes.", "BoltzTraP2 interpolated the bands from 125 k-points that symmetry leaves distinct, and misses further points near the edges by about 1 meV. The crystal's lattice planes lie up to 8.7 Å apart, so each k-point near a band edge was put on a line of 16 across the zone, at right angles to those planes. As a check, the sums were repeated with lines of half as many, with other random shifts. That changes the given tables of Seebeck coefficients and conductivities by 1% or less, with a coefficient's size taken as at least 86 μV/K and at most 500.", "A null Seebeck coefficient at one doping is where the Fermi level would lie over 0.5 eV beyond the gap, which wasn't calculated."]}, "run_times": {"this_property": ["r²SCAN+SOC single point with band energies, 3 runs (42 atoms, 3×3×3 k-mesh): from 31 s (bands at 6 k-points) to 2.4 min (bands at 39 k-points) on 16 vCPUs (Intel Xeon), summing to 3.8 min.", "r²SCAN+SOC single point with band energies (42 atoms, 3×3×3 k-mesh, bands at 98 k-points): 6.5 min on 16 vCPUs (Intel Xeon).", "BoltzTraP2, band interpolation and Boltzmann transport, 2 runs (42 atoms, 32 bands): 28 s (125 irreducible k-points) and 31 s (73 irreducible k-points) on 4 vCPUs (AMD EPYC).", "BoltzTraP2, band interpolation and search for valleys (42 atoms, 32 bands, 33 irreducible k-points): 2 s on 4 vCPUs (AMD EPYC).", "Together these used 2.8 vCPU-hours."]}}